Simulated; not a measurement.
{"formula": "SrFeO2Br", "space_group": "C2/m", "property": "relaxed structure and formation energy", "method": {"name": "r²SCAN+U (U = 2.5 eV on Fe)", "program": "dft", "known_error": "On oxides and halides with a U in our tests, it missed measured formation enthalpies by 0.03 eV per atom and volumes by 1% on average. Its competing phases and elements may have used any of our builds. Put on one zero, their energies agreed within 0.13 meV per atom in nine of ten, but about one magnetic run in fifty ended in another state."}, "notes": ["A learned potential took the relaxation's first steps, and DFT finished it. No distortion of lower symmetry was looked for, except any that an order of spins or orbitals brings, so the crystal may be unstable against one.", "The hull is built from a list of measured and predicted phases of these elements, in the same method. Most of those were relaxed by a learned potential and then loosely by DFT, which in a few left the potential's cell as it was.", "The energies of the metals with a U, and of O₂, F₂ and Cl₂, each have a shift that is fitted to measured formation enthalpies.", "A label such as O1 counts that element's sites, in the structure's order.", "Our list of phases has no other structure of this formula, so none was compared.", "Its gap is called direct or indirect in the zone of the magnetic cell, which is twice as large as the crystal's primitive cell and folds its bands.", "In our tests on oxides, the gap in r²SCAN with a U missed measured ones by 0.5 eV on average, and was about as often too wide as too narrow.", "r²SCAN+U can choose the wrong magnetic order, or give one to a crystal that really has none."], "caution": "Some of these results are doubtful; see the notes after them.", "values": {"formation_energy_eV_per_atom": -2.236, "energy_above_hull_meV_per_atom": 19, "band_gap_eV": 2.65, "gap_is_direct": true, "least_direct_gap_eV": 2.65, "density_g_per_cm3": 4.43, "volume_Å3_per_atom": 19.14, "magnetic_order": "antiferromagnetic", "kind_of_order_is_decided_in_this_method": true, "net_moment_μB_per_formula_unit": 0.0, "dimensions_of_bonding": 3, "is_polar": false, "nearest_neighbours_Å": {"Fe–O": 1.9, "Sr–O": 2.41, "Sr–Br": 3.07}, "neighbours": {"Sr": "3 O (2 at 2.41 and 1 at 2.56 Å) and 4 Br (1 at 3.07, 2 at 3.10 and 1 at 3.29 Å)", "Fe": "5 O at 1.90 to 2.05 Å [distorted FeO₅ square pyramid]", "O1": "3 Fe (1 at 1.97 and 2 at 2.05 Å) and 1 Sr at 2.56 Å", "O2": "2 Fe at 1.90 and 2.00 Å (92° apart) and 2 Sr at 2.41 Å", "Br": "4 Sr (1 at 3.07, 2 at 3.10 and 1 at 3.29 Å)"}, "shortest_distances_of_other_pairs_Å": {"Fe–Fe": 2.82, "Sr–Fe": 3.41, "Sr–Sr": 3.96}, "lowest_mixture_of_other_formulas": [{"formula": "Sr3Fe2O5Br2", "space_group": "I4/mmm", "share_of_atoms": 0.6, "formation_energy_eV_per_atom": -2.444, "structure_is_from": "the Materials Project"}, {"formula": "Fe2O3", "space_group": "R-3c", "share_of_atoms": 0.25, "formation_energy_eV_per_atom": -1.703, "structure_is_from": "the Materials Project"}, {"formula": "SrBr2", "space_group": "Pnma", "share_of_atoms": 0.15, "formation_energy_eV_per_atom": -2.42, "structure_is_from": "the Materials Project"}], "energy_above_that_mixture_meV_per_atom": 19}, "structure": {"cell": {"a": 10.238, "b": 3.959, "c": 9.675, "beta": 102.49}, "sites": [["Sr", "4i", 0.1024, 0, 0.2764], ["Fe", "4i", 0.3622, 0, 0.9996], ["O", "4i", 0.183, 0, 0.0432], ["O", "4i", 0.4783, 0, 0.8573], ["Br", "4i", 0.1629, 0, 0.6241]], "relaxed_in": "r²SCAN+U (U = 2.5 eV on Fe)", "before_relaxation": {"source": "a calculated one, made by putting other elements into a structure from the Materials Project or the Crystallography Open Database and relaxing it with the learned potential PET-OMat", "space_group": "C2/m", "cell": {"a": 10.321, "b": 4.017, "c": 9.828, "beta": 102.51}, "sites": [["Sr", "4i", 0.1016, 0, 0.2759], ["Fe", "4i", 0.3611, 0, 0.9988], ["O", "4i", 0.1856, 0, 0.0477], ["O", "4i", 0.479, 0, 0.8582], ["Br", "4i", 0.1638, 0, 0.6224]]}}, "notes_on_the_results": {"notes": ["Through its 3 O and 4 Br, Sr shares edges with 5 Sr and 2 Fe, and corners with 4 Sr and 3 Fe. Through its 5 O, Fe shares edges with 2 Sr and 3 Fe, and corners with 3 Sr and 2 Fe (Fe–O–Fe 149°).", "The formation energy is relative to fcc Sr (ferromagnetic in r²SCAN, unlike the real metal; the moments lower that metal by about 8 meV per Sr atom), Fe's fitted energy, O₂'s fitted energy and solid Br₂.", "In its magnetic order, a distortion shifts atoms by up to 0.01 Å, which is averaged out in the structure that is given.", "Occupations of the d shells' natural orbitals, out of 1 for each spin, with U = 2.5 eV on Fe: Fe, majority 1.00 × 2, 0.99 × 3 and minority 0.28, 0.22, 0.14, 0.13, 0.08."]}, "run_times": {"relaxation_and_ground_state": ["The learned potential PET-OMat, first guess at the structure, which DFT may not use (10 atoms): 6 s on 4 vCPUs (AMD EPYC).", "r²SCAN+U single point, 13 runs (spin-polarised): from 15 s (10 atoms, 60 k-points, light settings) to 25 s (20 atoms, 24 k-points, light settings) on 4 vCPUs (Intel Xeon), summing to 4.4 min.", "r²SCAN+U single point, 8 runs (spin-polarised): from 3 s (20 atoms, 30 k-points, light settings) to 28 s (20 atoms, 112 k-points) on 16 vCPUs, summing to 94 s.", "r²SCAN+U relaxation, 2 runs (spin-polarised): 11 s (10 atoms, 48 k-points, 5 steps) and 31 s (20 atoms, 24 k-points, 6 steps) on 16 vCPUs (Intel Xeon).", "r²SCAN+U single point (10 atoms, 48 k-points, light settings): 15 s on 4 vCPUs (Intel Xeon).", "r²SCAN+U single point with band energies, 2 runs (20 atoms, 112 k-points, spin-polarised): 41 s (bands at 24 k-points) and 63 s (bands at 110 k-points) on 16 vCPUs (Intel Xeon).", "Together these used 83 vCPU-minutes."]}}